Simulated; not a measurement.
{"formula": "Y3ZnIn2", "space_group": "P4/mmm", "property": "orbital make-up of the electronic states", "method": {"name": "r²SCAN, with Löwdin's projections of the states", "program": "our DFT code", "known_error": "In our tests on 61 crystals, our DFT code and VASP agreed within 0.05 eV on a centre and 1 point on a share nine times in ten, but another choice of orbitals often changes a share by 10 to 60% of itself, and typically moves a centre by 0.1 eV, or by 0.3 for an early metal's d and 0.7 for a metal's p."}, "notes": ["Our DFT code projects the states on free atoms' orbitals, made orthogonal by Löwdin's method, and our own script averages over energy, so counts and shares are approximate.", "A shell's centre is the mean energy of the middle 80% of its filled states, over all its element's atoms, and its marks are the means around their 10% and 90% points. Its count includes its share of the bonds, so a formally empty shell has one too.", "In our tests against measurement (in arXiv:1505.05245 and arXiv:2007.11150), r²SCAN put the d states of Zn and Cd 1.6 to 3.2 eV too high.", "Energies are from the Fermi level, and states are counted down to −17 eV. A shell may have gaps between its marks, so its centre is a mean and needn't be a level. Weight in a distant band can pull a mark far out, and the centre too.", "Densities of states are of both spins, and are converged to about 5%, except beside narrow peaks and in dips. Those at the Fermi level are averaged over about 0.1 eV, so beside a steep edge they take in its tail.", "The rest of the states lies in shells that aren't named, such as most elements' outer s, or in no orbital, as between the atoms. Most metals' empty p shells aren't projected on, so their neighbours' counts and shares take in part of that weight.", "The d shell of Y is wide enough to take in part of the neighbours' states, so its weight in the filled states and at the Fermi level can be too high.", "These states are calculated without spin–orbit coupling, which would split In 5p."], "values": {"filled_shells": {"Y 4d": {"electrons_per_atom": 2.2, "centre_eV": -1.87, "lower_mark_eV": -5.3, "upper_mark_eV": -0.3}, "Zn 3d": {"electrons_per_atom": 9.9, "centre_eV": -7.26, "lower_mark_eV": -7.3, "upper_mark_eV": -7.2}, "In 5s": {"electrons_per_atom": 1.2, "centre_eV": -5.83, "lower_mark_eV": -7.3, "upper_mark_eV": -3.2}, "In 5p": {"electrons_per_atom": 2.3, "centre_eV": -2.11, "lower_mark_eV": -5.2, "upper_mark_eV": -0.6}}, "states_at_the_fermi_level_per_eV_per_atom": 0.53, "mean_states_per_eV_per_atom_in_ranges_from_the_fermi_level": {"−1.5 to 0 eV": 0.61, "−0.3 to 0 eV": 0.58, "0 to 0.3 eV": 0.51, "0 to 1.5 eV": 0.84}, "shares_at_the_fermi_level_percent": {"Y 4d": 79, "In 5p": 11, "In 5s": 2, "the rest": 7}, "states_at_the_fermi_level_per_eV_per_atom_of_its_element": {"Y 4d": 0.84, "Zn 3d": 0.015, "In 5s": 0.035, "In 5p": 0.18}}, "structure": {"cell": {"a": 3.637, "c": 11.4}, "sites": [["Y", "1a", 0, 0, 0], ["Y", "2g", 0, 0, 0.3499], ["Zn", "1d", 0.5, 0.5, 0.5], ["In", "2h", 0.5, 0.5, 0.1769]], "relaxed_in": "r²SCAN", "starting_structure": "a guess, made by putting other elements into a known structure and scaling its cell"}, "ground_state": {"method": "r²SCAN", "program": "our DFT code", "energy_above_hull_meV_per_atom": 25, "magnetic_order": "none"}, "notes_on_the_results": {"notes": ["Within 1.5 eV of the Fermi level the density of states, per eV and atom and averaged over about 0.1 eV, is highest (1.24) at +0.90 eV. Within 1.5 eV of the Fermi level it is lowest (0.42) at +0.45 eV."]}, "run_times": {"this_property": ["Our DFT code, r²SCAN single point with density of states (6 atoms, 300 k-points, 1,944-point k-mesh for the density of states): 43 s on 4 vCPUs (Intel Xeon)."]}}